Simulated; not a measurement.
{"formula": "ZnPdF6", "space_group": "R-3", "property": "point defect", "of": {"defect": "Zn vacancy"}, "method": {"name": "r²SCAN supercell at one k-point, searched from several starting structures in PBEsol, corrected for its size, and set against HSE06's band edges", "program": "VASP 6.6.1, with our DFT code for the band edges and the permittivity, and pydefect 0.10.1 for the correction"}, "notes": ["Charges from +2 to −2 were calculated, in a supercell of 64 atoms whose images lie 9.9 Å apart. There, at one mean-value k-point, away from Γ, VASP relaxed 28 defect structures with PBEsol, and then, with r²SCAN, the best at each charge that the defect held. A relaxation stops, often at its first step in the second functional, once it is predicted to gain under 4 meV more in the first or 8 meV in the second, and that gain is counted. One that runs out of steps may have up to 50 meV left. The size correction (after Kumagai and Oba) uses a static permittivity of 6.0 to 7.0 by axis.", "The remaining notes are on the crystal's structure and ground state.", "In our tests on compounds of Rh, Ir, Pd, Pt or Au with oxygen or a halogen, the gap in r²SCAN was typically 30 to 50% narrower than HSE06's, which may itself be too wide."], "values": {"host_band_gap_eV": 3.87, "stable_charges": null, "transition_levels": [{"charges": "0/-1", "above_valence_band_eV": null, "below_conduction_band_eV": null}, {"charges": "-1/-2", "above_valence_band_eV": null, "below_conduction_band_eV": null}], "formation_energy_with_fermi_level_at_valence_band_top_eV": {"0": null, "-1": null, "-2": 6.88}, "formation_energy_with_fermi_level_in_mid_gap_eV": null, "growth_for_these_energies": {"favours_the_defect": "most", "chemical_potentials_from_elements_at_0_K_eV": {"Zn": -6.01}, "in_equilibrium_with": ["F₂ gas at 1000 K and 1 bar", "solid PdF₃ from our own calculations"]}, "opposite_growth": {"chemical_potentials_from_elements_at_0_K_eV": {"Zn": -4.76}, "in_equilibrium_with": ["solid ZnF₂ from the Materials Project", "solid PdF₃ from our own calculations"], "adds_to_formation_energy_eV": 1.25}, "unpaired_electrons": {"0": 2, "-1": 1, "-2": 0}}, "structure": {"cell": {"a": 4.954, "c": 13.646}, "sites": [["Zn", "3a", 0, 0, 0], ["Pd", "3b", 0, 0, 0.5], ["F", "18f", 0.0102, 0.3594, 0.2485]], "relaxed_in": "r²SCAN", "starting_structure": "a measured one from the Crystallography Open Database"}, "ground_state": {"method": "r²SCAN", "program": "our DFT code", "energy_above_hull_meV_per_atom": 0, "magnetic_order": "none"}, "notes_on_the_results": {"notes": ["Aligned by the mean electrostatic potential, HSE06's valence-band top lies 1.31 eV below r²SCAN's, and its conduction-band bottom 0.46 eV above r²SCAN's, whose gap is 2.09 eV with the supercell's settings. Unless it is said below, a deep level stays put while those edges move, so its depth changes by that edge's shift.", "It isn't clear whether one of its orbitals shifts with a band edge from r²SCAN to HSE06, which leaves its donor level (between 2.72 and 3.87 eV below the conduction-band bottom) and its acceptor level unsettled.", "At a charge of −2, its 6 nearest F (at first 2.01 Å away) move about 0.05 Å outwards. At a charge of −1, with one unpaired electron, its 6 nearest F (at first 2.01 Å away) move about 0.05 Å outwards. At a charge of 0, with two unpaired electrons, its 6 nearest F (at first 2.01 Å away) move by under 0.05 Å on average.", "At a charge of +2 at least one starting structure didn't settle, or rearranged the whole cell, and is left out. At a charge of 0 or above, the vacancy's holes can bond the anions around it in many ways. So further starting structures brought those anions together, or moved one towards the empty site. The most promising new structures, if any, were also relaxed in r²SCAN, and count where it finds them clearly lower. A still lower one isn't ruled out. This method has missed carriers that trap themselves on low-spin Co in its oxides, so it may miss one on Pd here, and a level near a band edge may in truth be deeper.", "This method gives each carrier all of its band edge's move from r²SCAN to HSE06, or none of it, though a carrier may really take a part. Carriers that several atoms near the defect share are given none, which may leave the calculated state too low at a charge of +1, 0 and −1. Carriers in a wide orbital are given all of it, which raises the calculated state by 3.9 eV at a charge of +2 and 2.6 eV at +1, and may be too much. So the energy at a charge of +2, +1, 0 or −1 turns on that, and isn't settled. That leaves the list of stable charges, the formation energy in mid-gap and the levels (0/−1) and (−1/−2) unsettled.", "These numbers aren't settled, and are only for information. The charges that came out stable are 0, −1 and −2. With the Fermi level at the valence-band top, the formation energy came out at 4.98 eV at a charge of +2, 4.34 eV at +1, 2.86 eV at 0 and 4.57 eV at −1. In mid-gap the formation energy came out at 2.63 eV.", "F₂ is taken as no richer than at 1000 K and 1 bar, and all else is at 0 K. With the Fermi level less than 0.42 eV below the conduction-band bottom its energy is below zero, so it would form until it had pushed the Fermi level back.", "Each charge's spin was chosen at a k-point that splits degenerate levels, and in PBEsol unless another came close there, so a higher one may be the true one. In such a compound of Pd, HSE06's gap may be too wide as well as too narrow, and the levels' depths err with it. The edges' error also passes into the formation energies of charged states, and of those with a shallow or localised carrier.", "At one or more charges, the potentials at the distant atoms, on which the correction for the supercell's size is aligned, disagree among themselves. So that correction is unusually uncertain there, and the values that it's likeliest to spoil aren't given."], "on_the_method": {"known_error": "This sort of defect wasn't checked systematically, but donors' levels deeper than 0.1 eV were 0.4 eV from measured ones on average, and anion vacancies' 0.6 eV; formation energies were 0.5 eV off for Schottky and Frenkel pairs, nearly all in halides, and a like calculation of neutral oxygen vacancies was 0.8 eV off."}}, "run_times": {"this_property": ["Our DFT code, r²SCAN single point (8 atoms, 100 k-points): 5 s on 4 vCPUs (AMD EPYC).", "Our DFT code, HSE06 single point with band energies (8 atoms, 100 k-points, bands at 1 k-point): 22 s on 16 vCPUs (AMD EPYC).", "Our DFT code, r²SCAN single point with band energies (8 atoms, 6×6×6 k-mesh, bands at 4 k-points): 6 s on 4 vCPUs (AMD EPYC).", "Our DFT code, r²SCAN DFPT Γ-point phonons, permittivity and Born charges with their ground state (8 atoms, 196 k-points, further k-points of its own for the field's response): 17 s on 16 vCPUs (AMD EPYC).", "pydefect, finite-size charge corrections, 33 runs: 2 to 3 s each on 4 vCPUs, summing to 79 s.", "Its runs, timed or not, include those on the perfect crystal, and any on an element, but not those behind its hull of competing phases."]}}